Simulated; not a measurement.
{"formula": "Pd5Pt2Zn2", "space_group": "Cc", "property": "orbital make-up of the electronic states", "method": {"name": "r²SCAN, with Löwdin's projections of the states", "program": "our DFT code", "known_error": "In our tests on 61 crystals, our DFT code and VASP agreed within 0.05 eV on a centre and 1 point on a share nine times in ten, but another choice of orbitals often changes a share by 10 to 60% of itself, and typically moves a centre by 0.1 eV, or by 0.3 for an early metal's d and 0.7 for a metal's p."}, "notes": ["Our DFT code projects the states on free atoms' orbitals, made orthogonal by Löwdin's method, and our own script averages over energy, so counts and shares are approximate.", "A shell's centre is the mean energy of the middle 80% of its filled states, over all its element's atoms, and its marks are the means around their 10% and 90% points. Its count includes its share of the bonds, so a formally empty shell has one too.", "In our tests against measurement (in arXiv:1505.05245 and arXiv:2007.11150), r²SCAN put the d states of Zn and Cd 1.6 to 3.2 eV too high.", "Energies are from the Fermi level, and states are counted down to −12 eV, or −17 for Zn 3d. A shell may have gaps between its marks, so its centre is a mean and needn't be a level. Weight in a distant band can pull a mark far out, and the centre too.", "Densities of states are of both spins, and are converged to about 5%, except beside narrow peaks and in dips. Those at the Fermi level are averaged over about 0.1 eV, so beside a steep edge they take in its tail.", "The rest of the states lies in shells that aren't named, such as most elements' outer s, or in no orbital, as between the atoms. Most metals' empty p shells aren't projected on, so their neighbours' counts and shares take in part of that weight.", "These states are calculated without spin–orbit coupling, which would split Pt 5d."], "values": {"filled_shells": {"Pd 4d": {"electrons_per_atom": 9.4, "centre_eV": -2.62, "lower_mark_eV": -4.8, "upper_mark_eV": -0.6}, "Pt 5d": {"electrons_per_atom": 9.1, "centre_eV": -2.93, "lower_mark_eV": -5.2, "upper_mark_eV": -0.5}, "Zn 3d": {"electrons_per_atom": 10.0, "centre_eV": -6.98, "lower_mark_eV": -7.2, "upper_mark_eV": -6.2}}, "states_at_the_fermi_level_per_eV_per_atom": 1.0, "mean_states_per_eV_per_atom_in_ranges_from_the_fermi_level": {"−1.5 to 0 eV": 1.39, "−0.3 to 0 eV": 1.27, "0 to 0.3 eV": 0.55, "0 to 1.5 eV": 0.36}, "shares_at_the_fermi_level_percent": {"Pd 4d": 59, "Pt 5d": 33, "the rest": 8}, "states_at_the_fermi_level_per_eV_per_atom_of_its_element": {"Pd 4d": 1.05, "Pt 5d": 1.47, "Zn 3d": 0.009}}, "structure": {"cell": {"a": 16.418, "b": 4.718, "c": 7.16, "beta": 107.5}, "sites": [["Pd", "4a", 0, 0.166, 0], ["Pd", "4a", 0.0529, 0.333, 0.385], ["Pd", "4a", 0.2205, 0.172, 0.5577], ["Pd", "4a", 0.3324, 0.1776, 0.3331], ["Pd", "4a", 0.441, 0.1731, 0.1084], ["Pt", "4a", 0.112, 0.1709, 0.7784], ["Pt", "4a", 0.2763, 0.327, 0.9437], ["Zn", "4a", 0.1652, 0.3308, 0.1665], ["Zn", "4a", 0.3872, 0.3286, 0.7211]], "relaxed_in": "r²SCAN", "starting_structure": "a calculated one from the Alexandria database"}, "ground_state": {"method": "r²SCAN", "program": "our DFT code", "energy_above_hull_meV_per_atom": 45, "magnetic_order": "none"}, "notes_on_the_results": {"notes": ["Within 1.5 eV of the Fermi level the density of states, per eV and atom and averaged over about 0.1 eV, is highest (1.70) at the lower end of that range. Within 1.5 eV of the Fermi level it is lowest (0.26) at +0.65 eV."]}, "run_times": {"this_property": ["Our DFT code, r²SCAN single point with density of states (18 atoms, 320 k-points, 2,250-point k-mesh for the density of states): 8.6 min on 16 vCPUs (Intel Xeon)."]}}